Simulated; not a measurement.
{"step": "MoO2(acac)2* → MoO(acac)2* + O*", "covered_by": "Zn*, 25 in the cell, or 14.3 a nm²", "abbreviations": {"acac": "acetylacetonate, C5H7O2"}, "face": "Mo(110)", "about": "Part of a network of reactions for the thermal atomic layer deposition of Mo on itself. The slab was cut from the crystal at rev-vdW-DF2's lattice (a = 3.149 Å), and is 6.7 Å thick, with its lowest 50% of atoms held. In rev-vdW-DF2's tests of this slab with Cl, CO and an adatom, a finer k-mesh than the energies' moved an energy of adsorption by up to 0.03 eV (1.5%), a wider cell (where the site was the same) by 0.02 eV (0.8%), and more held layers by 0.02 eV (0.9%), where the percentages are of those energies' mean size. ", "method": "Plane-wave PAW DFT in our DFT code. rev-vdW-DF2 made the structures and vibrations, from starts that learned potentials proposed, and r²SCAN+rVV10, optB88-vdW and RPBE are single points on those structures. optB88-vdW is close kin to rev-vdW-DF2, so their agreement shows little. RPBE has no dispersion, so it binds large fragments too weakly, to the slab and to each other. A star marks what is adsorbed. Energies are electronic, with no zero-point energy unless they say so. PET-MAD ran with D3 dispersion. The slab is Mo100, with its lowest 50 atoms held, in a cell of 1.75 nm² by 30 Å, with a dipole correction. Its k-mesh is 2×2 shifted for structures and 3×3 for energies, which are extrapolated from a Gaussian smearing of 0.2 eV. Each energy had a search for lower electronic states. rev-vdW-DF2's also tested for a magnet, and the other methods have spin only where it found one. In a bond or a structure the slab's atoms are marked (s) and the layer's (l), and z is from the slab's highest atom under the layer alone. Atoms count as bonded within 1.22 times the sum of their covalent radii plus 0.1 Å, and hollows of different stacking aren't told apart. Wavenumbers are with the slab held still, so by the reduced mass the stretch of a bond to one of its atoms is too low, by up to about half where that atom is much the lighter. The layer is held still too, so the stretch of a heavy atom's bond to one of its light atoms can be several times too low. The layer serves as the surface. Its atoms stay near their places in the lowest arrangement found in which all touch the slab, and none of the slab's moves by over about 1.8 Å. Each energy is taken against that layer alone. Whatever the equation names is added to the whole layer. Whether such a layer would form, or last at a process's temperature, isn't tested here. Each reactant and product is at its lowest found, in a cell of its own with the whole layer. But MoO2(acac)2* was sought by landing the free molecule, so a lower form may lie behind a barrier. A path may pass through such a form, and the values still count from the given one.", "the_layer_alone_in_rev-vdW-DF2": {"copies_by_their_bonds": {"Zn to 4 Mo": 25}, "contacts_of_bonding_length_between_copies": {"Zn–Zn": 50}}, "search": "The learned potential PET-MAD began 18 scans and 40 guesses with the bonds half made, and refined the lowest. DFT tried 4 of its lowest paths, and a lower one may exist. Moves between sites are taken to be faster than the step.", "known_errors": ["Against 15 barriers of small molecules on Ru, Rh, Ir and NiAl, derived from measurements (three are those of functionals that match molecular beams, one of them RPBE), the mean absolute error was 0.41 eV (46% of the mean size) in rev-vdW-DF2, 0.50 (55%) in r²SCAN+rVV10, 0.35 (39%) in optB88-vdW and 0.16 (18%) in RPBE. On average rev-vdW-DF2 put the 7 from the gas 0.56 eV (77%) too low, the 5 splittings on the surface 0.29 eV (31%) too low and the 3 recombinations 0.28 eV (22%) too high. In rev-vdW-DF2, 29 differences between them of over 0.2 eV (0.87 on average) were 58% off, and 86% had the right sign. So rev-vdW-DF2 missed our pass mark (0.2 eV and 25%, with differences under 50% off and 85% right in sign). RPBE met it. Trends between faces are barely tested. No measured case had a halogen, a precursor or a large ligand, or was on Mo or a silicide.", "In all 26 whole reactions that were checked against tabulated enthalpies (of metal halides, carbonyls and RuO₄), all four methods put the way from the gaseous precursor to the film too far uphill, by a mean 1.6 to 1.9 eV a molecule (47% to 57% of the mean size). Their spread doesn't show this error, and how it's shared among the steps is unknown.", "That check is of clean faces. Among spectators only two values were checked, water's binding among O on Ru and CO's barrier to burning among O on Rh (with 0.44 of a layer, against the measured 0.5), and the mean absolute error was 0.18 eV (20% of the mean size) in rev-vdW-DF2, 0.33 (37%) in r²SCAN+rVV10, 0.18 (21%) in optB88-vdW and 0.27 (30%) in RPBE. These are too few for a pass.", "A lower arrangement may exist. A fragment that is no step's reactant has seldom had such a start.", "Of 161 random states and tops on covered faces, a search twice as long from another seed found one lower by over 0.1 eV for 29 (18%), by 1.12 eV at most, and only a higher one for 25. It found one for 1 of the 2 that had none.", "In 14 random cases with no spin in the narrower cells, VASP's r²SCAN+rVV10 gave the saddles' heights over their two ends within 0.008 eV of this program's on average (1.0% of their mean size), and 0.04 eV at worst."], "outcome": "The top is a saddle that was converged on DFT's forces, with a negative curvature along its mode. DFT relaxations from its two sides gave the structures before and after it. Those could stop at 0.05 eV/Å, so either may be a shelf and no true minimum.", "top_above_the_reactants_eV": {"covered": {"rev-vdW-DF2": 1.34, "r²SCAN+rVV10": 1.36, "optB88-vdW": 1.3, "RPBE": 2.1, "range": "0.80 eV, 52% of their mean size (0.06 eV without RPBE)"}}, "top_above_the_free_molecule_eV": {"covered": {"rev-vdW-DF2": -0.33, "r²SCAN+rVV10": -1.02, "optB88-vdW": -0.65, "RPBE": 2.26, "range": "3.28 eV, 308% of their mean size (0.69 eV without RPBE)", "signs": "differ, but only by RPBE's"}, "clean": {"rev-vdW-DF2": -5.81, "r²SCAN+rVV10": -6.43, "optB88-vdW": -5.75, "RPBE": -2.28}}, "rise_of_the_top_from_the_clean_face_eV": {"rev-vdW-DF2": 5.48, "r²SCAN+rVV10": 5.41, "optB88-vdW": 5.1, "RPBE": 4.54, "range": "0.94 eV, 18% of their mean size (0.38 eV without RPBE)", "signs": "agree"}, "rates": {"about": "By transition-state theory, at kT/h over the highest in free energy of the top and the two sides, with no tunnelling, diffusion or count of equivalent paths. Where two fragments meet, a constant is per site, and is to be multiplied by both coverages. The adsorbate's atoms vibrate harmonically on a rigid slab, with imaginary modes and those under 50 cm⁻¹ raised to that, which understates the entropy of what is loosely bound. They leave out the layer's own vibrations and the entropy of its arrangements. The products apart have no energy here, so no rise to them is counted.", "°C": [200, 300, 400], "forward": {"rev-vdW-DF2_zero_point_change_to_the_top_eV": -0.02, "rev-vdW-DF2_prefactor_over_the_top_at_300_°C_per_s": "1.6e+12", "log10_rate_constant_per_s": {"rev-vdW-DF2": [-1.9, 0.6, 2.3], "r²SCAN+rVV10": [-2.1, 0.4, 2.2], "optB88-vdW": [-1.4, 0.9, 2.6], "RPBE": [-10.0, -6.1, -3.4], "range": [8.6, 7.0, 6.0], "range_without_RPBE": [0.7, 0.5, 0.4]}}, "from_the_gas": {"about": "Of an ideal gas that is trapped at every collision, and then either leaves or takes this step, on 15 sites a nm².", "collisions_per_site_and_s_at_10_Pa": [4500.0, 4100.0, 3700.0], "log10_chance_per_collision": {"rev-vdW-DF2": [-3.5, -4.1, -4.4], "r²SCAN+rVV10": [0.0, 0.0, -0.1], "optB88-vdW": [-0.4, -1.3, -2.0], "RPBE": [-31.1, -26.9, -23.8], "range": [31.1, 26.9, 23.7], "range_without_RPBE": [3.5, 4.1, 4.3]}}}, "in_rev-vdW-DF2": {"apart": {"MoO2(acac)2*": "O to 1 Zn; O to 3 Zn"}, "along_the_path": {"before": {"eV_against_the_top_on_the_structures_mesh": -1.3, "parting_Mo1–O31_Å": 1.9, "bonded": "O to 1 Zn; O to 2 Zn"}, "top": {"eV_against_the_top_on_the_structures_mesh": 0.0, "parting_Mo1–O31_Å": 2.74, "bonded": "Mo to 1 Zn; O to 1 Zn; O to 2 Mo and 2 Zn"}, "after": {"eV_against_the_top_on_the_structures_mesh": -0.22, "parting_Mo1–O31_Å": 3.51, "bonded": "Mo to 1 Zn; O to 1 Zn; O to 2 Mo and 2 Zn"}}, "at_the_top": {"bonds_to_the_slab_Å": {"Mo1–Zn(l)": [2.73], "O30–Zn(l)": [1.96], "O31–Zn(l)": [1.98, 2.05], "O31–Mo(s)": [2.14, 2.35]}, "own_bonds_Å": {"C2–C6": 1.5, "Mo1–O7": 2.15, "C6–O7": 1.28, "C6–C8": 1.41, "C8–C10": 1.4, "C10–C11": 1.5, "Mo1–O15": 1.99, "C10–O15": 1.31, "C16–C20": 1.5, "Mo1–O21": 2.02, "C20–O21": 1.29, "C20–C22": 1.4, "C22–C24": 1.4, "C24–C25": 1.49, "Mo1–O29": 2.12, "C24–O29": 1.3, "Mo1–O30": 1.78}, "bader_charge_e": -1.6, "bader_charges_e": {"Mo1": 2.01, "C2": 0.01, "C6": 0.75, "O7": -1.17, "C8": -0.06, "C10": 0.65, "C11": 0.01, "O15": -1.15, "C16": 0.03, "C20": 0.72, "O21": -1.09, "C22": -0.03, "C24": 0.7, "C25": 0.01, "O29": -1.16, "O30": -0.97, "O31": -1.17}, "work_function_eV": {"the_layer_alone": 4.58, "with_it": 3.51}, "moment_of_the_cell_μB": 0.73, "wavenumbers_cm-1": "40i 41 46 52 54 63 69 79 83 87 93 103 118 153 158 172 181 195 198 215 223 239 247 254 270 279 290 292 350 394 421 428 441 445 500 515 542 586 613 634 640 655 738 778 785 920 923 930 940 990 997 998 1004 1005 1010 1012 1013 1177 1182 1261 1263 1335 1340 1346 1347 1350 1352 1395 1404 1407 1408 1419 1421 1426 1427 1466 1477 1513 1523 2895 2899 2923 2946 2953 2969 2987 3005 3039 3041 3042 3053 3106 3110", "structure_Å": "Mo1 0.00 0.00 4.52; C2 2.32 3.55 5.95; H3 3.03 2.93 6.51; H4 2.83 3.88 5.03; H5 2.04 4.43 6.53; C6 1.12 2.72 5.56; O7 1.36 1.55 5.11; C8 -0.18 3.25 5.66; H9 -0.29 4.25 6.08; C10 -1.36 2.59 5.32; C11 -2.70 3.17 5.62; H12 -2.64 4.25 5.84; H13 -3.40 3.01 4.79; H14 -3.13 2.65 6.50; O15 -1.38 1.42 4.73; C16 0.42 -0.50 8.80; H17 0.27 0.57 9.04; H18 1.18 -0.92 9.46; H19 -0.54 -1.01 8.98; C20 0.79 -0.63 7.35; O21 -0.07 -0.12 6.53; C22 1.97 -1.29 6.97; H23 2.60 -1.66 7.77; C24 2.37 -1.59 5.66; C25 3.60 -2.40 5.45; H26 3.37 -3.31 4.87; H27 4.07 -2.69 6.40; H28 4.33 -1.83 4.85; O29 1.73 -1.23 4.58; O30 -1.03 -1.37 4.05; O31 -0.59 0.58 1.90; Zn(l) 1.37 0.97 2.36; Zn(l) -0.96 -2.08 2.23; Mo(s) 0.00 -0.44 0.11; Mo(s) -1.00 2.05 0.12; Zn(l) -2.48 0.96 2.34"}}, "notes": ["MoO2(acac)2* is bound differently on the clean face (Mo to 4 Mo; C to 1 Mo (×2); C to 3 Mo; H to 1 Mo; O to 1 Mo; O to 3 Mo (×2)), so the two faces' values are of unlike states.", "MoO2(acac)2* is taken as it lands from the gas, with no full bond from its Mo to the slab. A form with one may be much lower, and may be the one in which it lands on another face.", "The two faces' tops are bound in unlike ways, so their difference includes a change of path.", "In RPBE the reactant lies above the free molecule at this structure, so barriers and rates from that state mean little there."], "doubts": ["Some of these results are doubtful; see the notes after them."], "notes_on_the_results": {"doubts": ["In rev-vdW-DF2 1 of 4 starts of MoO2(acac)2* on the clean face didn't stay as they were. The lowest of those became MoO(acac)2* + O*, 0.04 eV below the given state, which may be short-lived."]}, "run_times": ["a search for a fragment's layers with the learned potential PET-MAD (137 atoms): 2,254 s on 16 vCPUs (AMD EPYC).", "anneals by molecular dynamics, and relaxations with a learned potential, and not DFT (125 atoms): 164 s on one shared H100.", "relaxations with a learned potential, and not DFT (125 atoms): 1 s on one shared H100.", "rev-vdW-DF2 relaxation of a slab in our DFT code, 2 runs (125 atoms): 265 to 340 s each on 16 vCPUs (AMD EPYC, Intel Xeon).", "rev-vdW-DF2 single point on a slab in our DFT code, with a search for lower electronic states, 2 runs (125 atoms): 141 to 815 s each on 16 vCPUs (AMD EPYC, Intel Xeon).", "a search for a fragment's poses with the learned potential PET-MAD (156 atoms): 1,525 s on 16 vCPUs (AMD EPYC).", "a search for a step's saddles with the learned potential PET-MAD (156 atoms): 3,582 s on 16 vCPUs (AMD EPYC).", "a run of our DFT code that needed more memory, 2 runs (125 to 156 atoms): 448 to 1,184 s each on 16 vCPUs (AMD EPYC, Intel Xeon).", "rev-vdW-DF2 search for a saddle and its ends in our DFT code, with the learned potential PET-MAD choosing the steps (156 atoms): 8,555 s on 32 vCPUs (AMD EPYC).", "rev-vdW-DF2 single point on a slab in our DFT code, with a search for lower electronic states, 2 runs (125 to 156 atoms): 425 to 629 s each on 32 vCPUs (AMD EPYC, Intel Xeon).", "r²SCAN+rVV10 single point on a slab in our DFT code, with a search for lower electronic states (125 atoms): 1,490 s on 16 vCPUs (AMD EPYC).", "optB88-vdW single point on a slab in our DFT code, with a search for lower electronic states (125 atoms): 307 s on 16 vCPUs (Intel Xeon).", "RPBE single point on a slab in our DFT code, with a search for lower electronic states (125 atoms): 145 s on 16 vCPUs (AMD EPYC).", "r²SCAN+rVV10 single point on a slab in our DFT code, with a search for lower electronic states (156 atoms): 479 s on 32 vCPUs (AMD EPYC).", "optB88-vdW single point on a slab in our DFT code, with a search for lower electronic states (156 atoms): 446 s on 32 vCPUs (AMD EPYC).", "RPBE single point on a slab in our DFT code, with a search for lower electronic states (156 atoms): 444 s on 32 vCPUs (AMD EPYC).", "rev-vdW-DF2 force constants of an adsorbate by finite differences in our DFT code, 6 runs (156 atoms): 3,708 to 7,413 s each on 16 vCPUs (AMD EPYC, Intel Xeon)."]}